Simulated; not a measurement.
{"fragment": "Al(CH3)Cl2", "formula": "AlCH3Cl2", "face": "CoAl(110)", "about": "Part of a network of reactions for the thermal atomic layer deposition of CoAl on itself. The slab was cut from the crystal at rev-vdW-DF2's lattice (a = 2.839 Å), and is 6.2 Å thick, with its lowest 50% of atoms held and Al and Co outermost. It's the face that NiAl and RhAl have lowest in rev-vdW-DF2, and its surface energy is 5% above that of CoAl's own lowest, (210), at the middle of the film's range of chemical potentials. In rev-vdW-DF2's tests of this slab with Cl, CO and an adatom, a finer k-mesh than the energies' moved an energy of adsorption by up to 0.02 eV (0.8%), a wider cell (where the site was the same) by 0.006 eV (0.3%), and more held layers by 0.04 eV (1.9%), where the percentages are of those energies' mean size. The clean slab has no moment in rev-vdW-DF2, but r²SCAN+rVV10 has a magnetic state that is 41 meV an atom lower, which isn't used.", "method": "Plane-wave PAW DFT. rev-vdW-DF2 made the structures and vibrations, from starts that learned potentials proposed, and r²SCAN+rVV10, optB88-vdW and RPBE are single points on those structures. optB88-vdW is close kin to rev-vdW-DF2, so their agreement shows little, and RPBE has no dispersion, so it binds large fragments too weakly. A star marks what is adsorbed. Each fragment is alone in its cell on a clean face, where a film that grows is crowded and rough. Energies are electronic, with no zero-point energy unless they say so. The slab is Al32Co32, with its lowest 32 atoms held, in a cell of 0.91 nm² by 25 Å, with a dipole correction. Its k-mesh is 2×2 shifted for structures and 3×3 shifted for energies, which are extrapolated from a Gaussian smearing of 0.2 eV. Each energy had a search for lower electronic states. rev-vdW-DF2's also tested for a magnet, and the other methods have spin only where it found one. Free molecules and solids were relaxed in rev-vdW-DF2 too, in cells and meshes of their own, and each method has one cutoff for them and the slab. Atoms count as bonded within 1.22 times the sum of their covalent radii plus 0.1 Å, and hollows of different stacking aren't told apart. Wavenumbers are with the slab held still, so by the reduced mass the stretch of a bond to one of its atoms is too low, by up to about half where that atom is much the lighter.", "search": "The learned potential PET-MAD relaxed 112 starts, which were made by docking it at random sites. It then tried 64 changes to the lowest. Another learned potential relaxed 144 more starts. DFT relaxed 7 of the proposed structures.", "known_errors": ["Against 9 binding energies of H, O and small molecules on Ru, Rh and Ir, derived from measurements, the mean absolute error was 0.33 eV (29% of the mean size) in rev-vdW-DF2, 0.49 (43%) in r²SCAN+rVV10, 0.33 (29%) in optB88-vdW and 0.29 (25%) in RPBE. In rev-vdW-DF2, all of them were too strong. RPBE's error is mostly that of NH₃ and two alkanes, which it binds too weakly or not at all. In rev-vdW-DF2, 7 differences between them of over 0.2 eV (0.61 on average) were 25% off, and 100% had the right sign. So rev-vdW-DF2 missed our pass mark (0.2 eV and 25%, with differences under 50% off and 85% right in sign). Trends between faces are barely tested. No measured case had a halogen, a precursor or a large ligand, or was on Mo or a compound.", "In all 26 whole reactions that were checked against tabulated enthalpies (of metal halides, carbonyls and RuO₄), all four methods put the way from the gaseous precursor to the film too far uphill, by a mean 1.6 to 1.9 eV a molecule (47% to 57% of the mean size). Their spread doesn't show this error, and how it's shared among the steps is unknown.", "A random 75 early fragments were searched again, about three times as hard and from another seed. In rev-vdW-DF2 that found a state over 0.1 eV lower (3% of a mean formation energy) in 6 of them, by at most 0.8 eV. The larger ones among them had had about 50 to 65 starts on PET-MAD, where later ones have 112."], "first_starts_that_became_something_else_on_PET-MAD": {"Al(CH3)Cl* + Cl*": 85, "AlCl* + CH3* + Cl*": 2, "Al(CH3)* + 2 Cl*": 2, "AlCl2* + CH3*": 2}, "adsorption_energy_eV": {"reaction": "Al(CH3)Cl2(g) → Al(CH3)Cl2*", "rev-vdW-DF2": -1.76, "r²SCAN+rVV10": -1.9, "optB88-vdW": -1.77, "RPBE": -0.77, "range": "1.13 eV, 73% of their mean size (0.14 eV without RPBE)", "signs": "agree"}, "formation_energy_eV": {"reaction": "Al(solid) + CH4(g) + 2 HCl(g) → Al(CH3)Cl2* + 1.5 H2(g)", "rev-vdW-DF2": -3.3, "r²SCAN+rVV10": -3.44, "optB88-vdW": -3.55, "RPBE": -2.2, "range": "1.35 eV, 43% of their mean size (0.25 eV without RPBE)", "signs": "agree"}, "desorption": {"about": "Whole, by detailed balance with an ideal gas, assuming that every collision sticks with no barrier, on 15 sites a nm². It may react sooner. The adsorbate's atoms vibrate harmonically on a rigid slab, with imaginary modes and those under 50 cm⁻¹ raised to that, which understates the entropy of what is loosely bound.", "°C": [200, 300, 400], "rev-vdW-DF2_zero_point_change_on_adsorbing_eV": 0.0, "free_energy_of_adsorption_at_10_Pa_eV": {"rev-vdW-DF2": [-0.47, -0.21, 0.04], "r²SCAN+rVV10": [-0.6, -0.35, -0.09], "optB88-vdW": [-0.47, -0.22, 0.04], "RPBE": [0.52, 0.78, 1.03]}, "log10_rate_constant_per_s": {"rev-vdW-DF2": [-1.1, 2.0, 4.1], "r²SCAN+rVV10": [-2.5, 0.8, 3.1], "optB88-vdW": [-1.2, 1.9, 4.1], "RPBE": [9.4, 10.7, 11.5], "range": [11.9, 9.9, 8.4], "range_without_RPBE": [1.4, 1.2, 1.0]}}, "in_rev-vdW-DF2": {"bonded": "Al to 1 Al and 1 Co; Cl to 1 Al; Cl to 1 Co", "bonds_to_the_slab_Å": {"Al1–Co(s)": [2.35], "Al1–Al(s)": [3.11], "Cl6–Al(s)": [2.55], "Cl7–Co(s)": [2.37]}, "own_bonds_Å": {"Al1–C2": 1.96, "C2–H3": 1.1, "C2–H4": 1.1, "C2–H5": 1.1, "Al1–Cl6": 2.31, "Al1–Cl7": 2.37}, "bader_charge_e": -0.12, "bader_charges_e": {"Al1": 2.12, "C2": -0.71, "H3": -0.0, "H4": -0.0, "H5": 0.01, "Cl6": -0.84, "Cl7": -0.71}, "work_function_eV": {"clean": 5.0, "with_it": 5.25}, "d_band_centre_of_the_bonded_atoms_when_clean_eV": -0.72, "largest_move_of_a_slab_atom_Å": 0.23, "wavenumbers_cm-1": "42 49 53 91 119 130 133 152 180 236 267 324 623 646 656 1168 1392 1393 2927 3003 3009", "poses_and_their_eV_above_it_on_the_structures_mesh": [["Al to 1 Al and 1 Co; Cl to 1 Al; Cl to 1 Co", 0.0], ["Al to 2 Al and 1 Co; Cl to 1 Al (×2)", 0.14], ["Al to 1 Al and 2 Co; Cl to 1 Co (×2)", 0.19], ["Al to 1 Al and 2 Co; C to 1 Co; Cl to 1 Co", 0.46]], "structure_Å": "Al1 0.00 0.00 2.10; C2 1.28 -0.41 3.52; H3 1.76 -1.39 3.37; H4 2.08 0.35 3.55; H5 0.78 -0.42 4.50; Cl6 -1.06 1.96 2.70; Cl7 -1.62 -1.73 2.26; Al(s) -0.68 2.39 0.22; Co(s) 0.19 0.13 -0.23; Co(s) -1.45 -2.20 -0.06"}, "doubts": ["Some of these results are doubtful; see the notes after them."], "notes_on_the_results": {"doubts": ["In DFT 3 of its 7 starts didn't stay whole, and the lowest of those became Al(CH3)Cl* + Cl*, so this minimum may be a high and short-lived one, whose energy is no guide to how strongly the face binds it."]}, "run_times": ["a search for a fragment's poses with the learned potential PET-MAD (71 atoms): 596 s on 16 vCPUs (AMD EPYC).", "relaxations with a learned potential, and not DFT (71 atoms): 29 s on one shared H100.", "rev-vdW-DF2 relaxation of a slab, 8 runs (64 to 71 atoms): 17 to 456 s each on 16 vCPUs (AMD EPYC).", "rev-vdW-DF2 single point on a slab, with a search for lower electronic states, 3 runs (64 to 71 atoms): 11 to 414 s each on 16 vCPUs (AMD EPYC).", "r²SCAN+rVV10 single point on a slab, with a search for lower electronic states, 2 runs (64 to 71 atoms): 66 to 149 s each on 16 vCPUs (AMD EPYC).", "optB88-vdW single point on a slab, with a search for lower electronic states, 2 runs (64 to 71 atoms): 23 to 60 s each on 16 vCPUs (AMD EPYC).", "RPBE single point on a slab, with a search for lower electronic states, 2 runs (64 to 71 atoms): 18 to 42 s each on 16 vCPUs (AMD EPYC).", "rev-vdW-DF2 force constants of an adsorbate by finite differences in the DFT code, 2 runs (71 atoms): 270 to 310 s each on 16 vCPUs (AMD EPYC)."]}